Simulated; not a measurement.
{"formula": "Ba3Rh2Sn2", "space_group": "Pbcm", "property": "Mössbauer parameters", "of": {"nucleus": "119Sn"}, "method": {"name": "r²SCAN", "program": "dft", "known_error": "In our tests its isomer shifts missed 27 measured ones by 0.12 mm/s on average, and its splittings were typically a quarter off, and too large for tin(II)."}, "notes": ["The parameters are for atoms at rest. Velocities are for the γ ray of 23.87 keV. The splitting has the sign of eQVzz, for the excited level's tabulated quadrupole moment Q of −132 mb (Stone, IAEA, INDC(NDS)-0833, 2021). A site's number counts its element's sites in the structure's order.", "The isomer shift is against CaSnO₃ or SnO₂, from the density at the nucleus by a straight line that is fitted to the measured shifts of 27 sites. How well it ranks similar crystals hasn't been tested.", "Spin–orbit coupling is left out, which can move the gradients at and beside Sn. In our tests it moved some heavy elements' by next to nothing, and Bi's in Bi₂Se₃ by over half."], "values": {"sites": {"Sn1": {"isomer_shift_mm_per_s": 1.82, "quadrupole_splitting_mm_per_s": 0.34, "Vzz_1e21_V_per_m2": -4.09, "asymmetry": 0.21, "Vzz_axis": "at 41° to its shortest bond (to Rh)"}, "Sn2": {"isomer_shift_mm_per_s": 1.95, "quadrupole_splitting_mm_per_s": -1.04, "Vzz_1e21_V_per_m2": 12.5, "asymmetry": 0.15, "Vzz_axis": "along b"}}, "mean_isomer_shift_mm_per_s": 1.89}, "structure": {"cell": {"a": 6.578, "b": 8.82, "c": 14.497}, "sites": [["Ba", "4d", 0.1521, 0.2278, 0.25], ["Ba", "8e", 0.344, 0.602, 0.5916], ["Rh", "8e", 0.1224, 0.5313, 0.0867], ["Sn", "4c", 0.1127, 0.25, 0], ["Sn", "4d", 0.3224, 0.5852, 0.25]], "relaxed_in": "r²SCAN", "starting_structure": "a calculated one from the Alexandria database"}, "ground_state": {"method": "r²SCAN", "program": "dft", "energy_above_hull_meV_per_atom": 15, "magnetic_order": "none"}, "notes_on_the_results": {"notes": ["By Löwdin's projections, Sn1's valence shell holds 1.35 s and 2.79 p electrons, of which the p orbital along the axis of Vzz holds 0.92 electrons, and the two across it 0.94 each on average; Sn2's valence shell holds 1.35 s and 2.95 p electrons, of which the p orbital along the axis of Vzz holds 0.91 electrons, and the two across it 1.02 each on average. These counts move charge from anions to cations, so they compare only between sites with like neighbours, and to about 0.03 electron. In our tests an imbalance of under 0.2 electron followed the gradient poorly. In a few test crystals an s electron was worth about +3.6 mm/s of shift, and a p electron −0.4."]}, "run_times": {"this_property": ["r²SCAN single point with electric field gradients, 2 runs (28 atoms): 19 s (120 k-points) and 28 s (105 k-points) on 16 vCPUs.", "r²SCAN single point (28 atoms, 120 k-points): 72 s on 16 vCPUs (Intel Xeon).", "Together these used 32 vCPU-minutes."]}}